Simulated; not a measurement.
{"formula": "Li5BiS4", "space_group": "Immm", "property": "band gap", "method": {"name": "HSE06, without phonons or spin–orbit coupling, but for the values that name the coupling", "program": "dft", "known_error": "In our tests on 56 compounds of Tl, Pb or Bi, HSE06 without spin–orbit coupling missed the measured gap by 0.5 eV on average, and was usually too wide."}, "notes": ["HSE06's band edges were sought on its k-mesh, at points where the ground state's bands lie at or near their edges, and where its own levels pointed to a narrower gap. So a place that symmetry doesn't fix is usually taken from those bands, and is only rough.", "The change that spin–orbit coupling makes to the gap is from HSE06 made self-consistent with it.", "In our tests on 16 gaps under 4 eV, HSE06 with the coupling was 0.2 eV narrower than measured on average, and it can be 1 eV narrower in an ionic crystal.", "Coordinates of k are in the reciprocal axes of the conventional cell."], "caution": "The crystal's structure or ground state is in some doubt; see the notes after the results.", "structure": {"cell": {"a": 3.937, "b": 7.223, "c": 13.436}, "sites": [["Li", "2a", 0, 0, 0], ["Li", "8l", 0, 0.2099, 0.3214], ["Bi", "2d", 0.5, 0, 0.5], ["S", "4h", 0, 0.2732, 0.5], ["S", "4j", 0.5, 0, 0.2865]], "relaxed_in": "r²SCAN", "starting_structure": "a calculated one from the Materials Project"}, "values": {"band_gap_eV": 2.44, "gap_type": "indirect", "valence_top_at": "near k = (0.15, 0.5, 0.47)", "conduction_bottom_at": "zone-boundary point k = (0, 0.5, 0.5)", "least_direct_gap_eV": 2.7, "least_direct_gap_at": "zone-boundary point k = (0, 0.5, 0.5)", "band_gap_with_spin_orbit_eV": 1.88, "least_direct_gap_with_spin_orbit_eV": 2.19}, "ground_state": {"method": "r²SCAN", "program": "dft", "energy_above_hull_meV_per_atom": 53, "band_gap_eV": 2.12, "band_gap_with_spin_orbit_eV": 1.55, "magnetic_order": "none"}, "notes_on_the_results": {"notes": ["At their nearest, the two edges' k-points lie 0.23 Å⁻¹ apart.", "The remaining notes are on the crystal's structure and ground state.", "Learned potentials relaxed some other structures of this formula and put them higher, and DFT didn't calculate them, so one may still be lower."]}, "run_times": {"this_property": ["HSE06 single point with band energies, 2 runs (10 atoms, bands at 2 k-points): 5 s (36 k-points) and 12 s (48 k-points) on 16 vCPUs.", "HSE06+SOC single point with band energies (10 atoms, 36 k-points, bands at 2 k-points): 71 s on 16 vCPUs (Intel Xeon).", "Together these used 23 vCPU-minutes."]}}